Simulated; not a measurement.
{"formula": "GaSbF6", "space_group": "C2/m", "property": "orbital make-up of the electronic states", "method": {"name": "r²SCAN, with Löwdin's projections of the states", "program": "our DFT code", "known_error": "In our tests on 61 crystals, our DFT code and VASP agreed within 0.05 eV on a centre and 1 point on a share nine times in ten, but another choice of orbitals often changes a share by 10 to 60% of itself, and typically moves a centre by 0.1 eV, or by 0.3 for an early metal's d and 0.7 for a metal's p."}, "notes": ["Our DFT code projects the states on free atoms' orbitals, made orthogonal by Löwdin's method, and our own script averages over energy, so counts and shares are approximate.", "A shell's centre is the mean energy of the middle 80% of its filled states, over all its element's atoms, and its marks are the means around their 10% and 90% points. Its count includes its share of the bonds, so a formally empty shell has one too.", "What a shell has below the lowest energy that is counted, as in the 2s bands of N, O and F, is left out, so its count can be short.", "Energies are from the valence-band top, and states are counted down to −12 eV, or −17 for Ga 4s and Sb 5s. A shell may have gaps between its marks, so its centre is a mean and needn't be a level. Weight in a distant band can pull a mark far out, and the centre too.", "The shares of the highest filled and the lowest empty state are means over any states that are degenerate with them. Those within 0.3 eV can differ, since a flatter band nearby can outweigh that state.", "The rest of the states lies in shells that aren't named, such as most elements' outer s, or in no orbital, as between the atoms.", "These states are calculated without spin–orbit coupling, which would split Sb 5p.", "The remaining notes are on the crystal's structure and ground state.", "The gap of a halide in r²SCAN is typically 25 to 35% too narrow, by our tests."], "structure": {"cell": {"a": 9.471, "b": 5.776, "c": 5.498, "beta": 124.74}, "sites": [["Ga", "2a", 0, 0, 0], ["Sb", "2d", 0, 0.5, 0.5], ["F", "4i", 0.2297, 0, 0.1106], ["F", "8j", 0.0583, 0.2316, 0.2865]], "relaxed_in": "r²SCAN", "starting_structure": "a calculated one from the Alexandria database"}, "values": {"filled_shells": {"Ga 4s": {"electrons_per_atom": 0.4, "centre_eV": -7.24, "lower_mark_eV": -8.9, "upper_mark_eV": -3.4}, "Ga 4p": {"electrons_per_atom": 0.6, "centre_eV": -5.09, "lower_mark_eV": -6.2, "upper_mark_eV": -2.6}, "Sb 5s": {"electrons_per_atom": 1.8, "centre_eV": -5.36, "lower_mark_eV": -9.3, "upper_mark_eV": -0.2}, "Sb 5p": {"electrons_per_atom": 0.9, "centre_eV": -5.4, "lower_mark_eV": -6.9, "upper_mark_eV": -3.9}, "F 2p": {"electrons_per_atom": 5.6, "centre_eV": -3.84, "lower_mark_eV": -6.3, "upper_mark_eV": -2.7}}, "shares_within_0.3_eV_of_the_valence_band_top_percent": {"F 2p": 56, "Sb 5s": 38, "Ga 4p": 2, "the rest": 4}, "shares_within_0.3_eV_of_the_conduction_band_bottom_percent": {"Sb 5p": 58, "Ga 4s": 19, "F 2p": 9, "the rest": 13}, "shares_of_the_highest_filled_state_percent": {"F 2p": 57, "Sb 5s": 39, "Ga 4s": 1, "the rest": 3}, "shares_of_the_lowest_empty_state_percent": {"Sb 5p": 57, "Ga 4s": 20, "F 2p": 8, "the rest": 14}}, "ground_state": {"method": "r²SCAN", "program": "our DFT code", "energy_above_hull_meV_per_atom": 98, "magnetic_order": "none"}, "run_times": {"this_property": ["Our DFT code, r²SCAN single point with density of states (8 atoms, 6×6×6 k-mesh, 12×12×12 k-mesh for the density of states): 16 s on 16 vCPUs (AMD EPYC)."]}}